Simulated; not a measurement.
{"material": "amorphous Zr₅₅Y₄₅ oxide", "nominal_atomic_percent": {"O": 63.96, "Y": 16.22, "Zr": 19.82}, "how_its_cells_were_made": "The learned potential PET-MAD-S 1.6 cooled 6 melts of about 99 atoms (starting temperature 4000 to 4400 K) at 96 to 820 K/ps, with its pressure corrected to DFT's, to 45% of their starting temperature, and then to 300 K in a few ps. VASP, in r²SCAN+rVV10 without spin, then relaxed each glass's atoms and volume at 0 K. Springs kept the hot anions from pairing. So fast a quench leaves more disorder than a real glass has, and the composition may really crystallise or unmix.", "remarks": ["Some of these results are doubtful; see the notes after them."], "cells": 5, "density": {"method": "The volume that VASP's r²SCAN+rVV10 gave after the learned potential's quench.", "known_error": "It was 4% from the measured density (root mean square) in 45 oxide glasses and dense films.", "g_per_cm3": 5.35}, "thermal_conductivity": {"method": "Calculated by the harmonic theory of Allen and Feldman, in r²SCAN+rVV10 without spin, by our plane-wave PAW DFT code. That relaxed each cell's atoms again at its volume, to 0.003 eV/Å, and found its force constants by perturbation theory, at 500 eV and Γ. They were interpolated to 4×4×4 wavevectors, with the long-ranged forces of the Born charges. A mode's diffusivity sums its couplings to the others by the heat flux, and we gave that sum's delta function a Gaussian's standard deviation of 1.1 meV, which is four spacings of the lower half of the modes. The modes have Bose–Einstein statistics, and the structure is frozen at every temperature. Anharmonicity, the long free paths of sound waves, any electrons' heat and a film's interfaces are left out.", "known_error": "It usually reads low, and it failed its check on films. For about 55 bulk oxide glasses at room temperature, it gave a median 0.8 of the measured value, and 0.65 to 1.1 for eight in ten. About a quarter of those were measured as diffusivities, which we multiplied by our own heat capacities. For 19 oxide and nitride films the median was 0.8 too, but that range was 0.5 to 1.6, and it predicted the changes between one laboratory's films no better than assuming none. In–Zn and In–Ga–Zn oxides read 0.45 to 0.75, and no oxide of Hf or Zr could be checked. Other temperatures are nearly unchecked, and the cold values can be much lower still, as Si₃N₄'s was at 100 K.", "numerical_tests": "In tests on three to fourteen oxide cells each, other k-points, a higher cutoff or HSE06 moved the value at 300 K by under 2%. Twice the atoms moved Al₂O₃'s by 2%, and SiO₂'s by −1 ± 8%. VASP's force constants, with our own sum, agreed within 3% in two cells.", "at_300_k_w_per_m_k": 0.975, "its_standard_error_over_the_cells": 0.008, "by_cell_at_300_k_w_per_m_k": {"1": 0.947, "2": 0.976, "3": 0.99, "4": 0.995, "5": 0.97}, "thermal_diffusivity_at_300_k_mm2_per_s": 0.401, "by_temperature_w_per_m_k": {"100 K": 0.489, "150 K": 0.686, "200 K": 0.822, "250 K": 0.913, "300 K": 0.975, "400 K": 1.05, "500 K": 1.09, "600 K": 1.11}}, "minimum_thermal_conductivity": {"method": "Cahill and Pohl's formula, for comparison, with the speeds of sound from Voigt's averages of VASP's r²SCAN+rVV10 elastic constants. For those a learned potential proposed how the ions follow a strain.", "known_error": "For about 75 oxides and nitrides, the value at 300 K was a median 1.0 times the measured one, and 0.7 to 1.6 for eight in ten. Such cells' Young's moduli average about a fifth under the measured ones, so the speeds are probably a tenth low.", "longitudinal_and_transverse_speeds_km_per_s": [5.81, 3.1], "at_300_k_w_per_m_k": 1.0, "at_high_temperature_w_per_m_k": 1.2}, "thermodynamics": {"method": "Our harmonic sums over the same r²SCAN+rVV10 modes of our DFT code, at constant volume.", "known_error": "They weren't checked against measurements. They leave out anharmonicity, expansion, the glass transition and the configurational entropy.", "heat_capacity_j_per_g_k": {"100 K": 0.182, "150 K": 0.285, "200 K": 0.362, "250 K": 0.416, "300 K": 0.455, "400 K": 0.503, "500 K": 0.529, "600 K": 0.544}, "vibrational_entropy_at_300_k_j_per_k_and_mole_of_atoms": 19.8, "zero_point_energy_mev_per_atom": 64.3}, "vibrations": {"method": "Our sums over the same harmonic r²SCAN+rVV10 modes and Allen–Feldman diffusivities of our DFT code, with the cells pooled. A participation ratio is 1 where all atoms share a mode's energy equally.", "known_error": "They weren't checked against measurements. In four cells of various glasses, VASP's wavenumbers agreed within about 5 cm⁻¹ (root mean square). So small a cell describes the lowest band poorly, and overstates a localised mode's participation ratio.", "columns": ["per cent of the modes", "their mean diffusivity in mm²/s", "per cent of the conductivity at 300 K", "their mean participation ratio at Γ", "per cent of the infrared intensity at Γ, by the Born charges of every cell"], "by_wavenumber_per_cm": {"0 to 50": [1.1, 1.292, 4.4, 0.17, 0.1], "50 to 100": [5.7, 0.658, 11.9, 0.28, 0.9], "100 to 150": [9.6, 0.52, 15.5, 0.31, 2.1], "150 to 200": [10.1, 0.473, 14.4, 0.36, 4.0], "200 to 250": [9.5, 0.419, 11.6, 0.42, 7.2], "250 to 300": [9.5, 0.354, 9.3, 0.45, 13.4], "300 to 350": [9.0, 0.324, 7.6, 0.45, 17.7], "350 to 400": [8.0, 0.306, 6.1, 0.39, 16.9], "400 to 450": [7.9, 0.311, 5.6, 0.37, 14.1], "450 to 500": [7.7, 0.285, 4.6, 0.35, 8.8], "500 to 550": [6.4, 0.276, 3.4, 0.31, 6.4], "550 to 600": [4.8, 0.254, 2.1, 0.32, 3.5], "600 to 650": [3.2, 0.268, 1.4, 0.29, 1.9], "650 to 700": [3.5, 0.252, 1.3, 0.23, 1.4], "700 to 750": [2.9, 0.167, 0.6, 0.16, 1.2], "750 to 800": [1.0, 0.086, 0.1, 0.07, 0.4], "800 to 850": [0.1, 0.041, 0.0, 0.02, 0.1]}}, "dielectric_response": {"method": "Perturbation theory in r²SCAN+rVV10 by our DFT code, on a shifted 2×2×2 mesh, with the ions' part from the harmonic modes at Γ. One soft mode can dominate that part in a cell, so these are medians over every cell.", "known_error": "These weren't themselves checked against measurements. In 356 oxide cells both constants were a median 2% above those of a method in VASP, whose static constant erred by about 25% against measured oxides. That one was 1.6 to 1.8 times too high for five of nine films with much La or Zr, and only 0.4 to 0.6 of the four highest measured constants, those of Nb₂O₅, SrTa₂O₆, LaLuO₃ and a bismuth borate.", "electronic_dielectric_constant": 4.31, "static_dielectric_constant": 19.3, "mean_born_charges_e": {"O": -2.51, "Y": 3.87, "Zr": 4.96}}, "notes_on_the_results": {"remarks": ["3 of the 6 melts showed Bragg peaks at first, and ended amorphous only when cooled again, faster.", "1 of the 6 melts ended with crystallites or stacked layers, and is left out."]}, "run_times": ["r²SCAN+rVV10 relaxation, perturbation theory with a field and Allen–Feldman sums in our DFT code, 5 runs (97 to 100 atoms): 512 to 590 s each on 16 vCPUs (AMD EPYC)."]}